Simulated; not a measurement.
{"property": "core-level binding energies and their shifts (XPS)", "surface": "amorphous HfO₂ with 6.7 OH per nm²", "species": "SiMe3(OEt) (ethoxytrimethylsilane), adsorbed whole. Its O is bonded to 1 Hf of the surface.", "structure_from": "r²SCAN+rVV10 in our DFT code relaxed it, after a search with a learned potential. It's the lowest structure found in which the adsorbate stays whole, and its reactions, which may lead lower, weren't searched for. In that functional it lies at -1.31 eV from the clean slab and the free adsorbate.", "series": ["Core levels after adsorption of trimethylsilyl compounds, Me3SiX, on amorphous HfO₂ with 6.7 OH per nm², changing the group X", "Core levels after adsorption of SiMe3(OEt) on hydroxylated amorphous oxides, changing the oxide"], "slab": "The slab was cut from a glass that the learned potential PET-MAD-S 1.6 quenched from the melt, and that r²SCAN+rVV10 relaxed to zero stress. Its lower part is held, and carries three split water molecules. That potential placed the water, and annealed the slab, and r²SCAN+rVV10 then chose among several forms. Here its cell has 64 O, 28 Hf, 28 H, Si and 5 C in all, on 1.19 nm², which makes 0.84 of the added species per nm². This is one patch of 1.2 nm² of one glass, whose sites differ from each other and from other patches'.", "definition": "A binding energy is the energy that takes one electron out of that atom's core shell, with the other electrons relaxed and the nuclei held, as in the main line of an X-ray photoelectron spectrum (XPS). It counts from the clean face's vacuum level, with the substrate's own lines held where they are on the clean face, as spectra are aligned in practice. A measured spectrum counts from the sample's Fermi level, and so lies several eV lower, so it's the distances between the lines here, the substrate's included, that compare with one. A shift is this line less the other, so that a positive one is a higher binding energy. Its initial-state part is the change in the depth of the shell's Kohn–Sham level without a hole, and its final-state part is the rest, which is negative where the hole is better screened. Satellites, multiplets and vibrations are left out.", "method": "Plane-wave PAW DFT in VASP 6.6.1, in r²SCAN, HSE06 and PBEsol, all on that one structure, with a cutoff of 450 eV, real-space projectors, Gaussian smearing of 0.05 eV, the Γ point, and the Coulomb kernel cut off across the vacuum. The PAW files are O, Hf_sv_GW, H, Si_GW and C. Each energy is the difference of two self-consistent total energies, with and without the hole (ΔSCF). The hole is spherical and has no spin, and the rest of the core is frozen. The runs have no spin. The electron leaves the slab. Our own classical correction turns the thin slab, with a hole in every cell, into a thick solid with one hole. It treats the hole as a charge in a layered dielectric (after Komsa and Pasquarello, Phys. Rev. Lett. 110, 095505, 2013), whose permittivity is the slab's own answer to a field in r²SCAN. With a hole the bands' fillings are held, with few or no empty bands, so VASP's warnings of too few bands and of their order are expected. The energy is minimised until a step gains under 3 meV, or for at most 16 steps (twice, if those still gain over 30), in PBEsol from the ground state's orbitals, and then in each other functional from the last one's. That aims at the state which grows out of the ground state, though where the hole pulls an empty level down, electrons can drift into it. Charges are Bader's, from critic2, and count the hole's own. They're only a rough guide to a shift, since a hole makes its atom's basin swell, and the border between two atoms of one element moves easily. So a species' gain of Bader electrons overstates what the hole draws from the slab, most of all where its atom is bonded to the surface. A bond here is a distance within about 0.4 Å of the sum of two covalent radii.", "scale": "The calculation gives only differences, so each functional is made to match one measured line of each element, which no shift depends on: Si 2p3/2 at 107.1 eV in SiH4 gas (our estimate from the 107.3 eV that Ozaki et al., 2016 give for Si 2p, which we take for the doublet's centre); O 1s at 539.9 eV in H2O gas (as given by Ozaki et al., 2016); C 1s at 290.84 eV in CH4 gas (as given by Wang and Chong, 2025); Hf 4f7/2 at 14.2 eV from the Fermi level in hafnium (as given by the X-Ray Data Booklet), with HSE06 made to match r²SCAN on HfCl4 gas instead. ", "known_errors": "Our lab check was on OH, water and small molecules on oxides, half of them on TiO₂. r²SCAN missed 14 measured shifts between two lines of one element in one sample by 0.30 eV on average, or 11% of their mean size (HSE06 by 0.31 eV and PBEsol by 0.29 eV), and by 1.1 at most, and had the right sign in 14 of the 14 of 0.2 eV or more. It missed 4 distances between lines of unlike elements by 0.34 eV on average, or 0.16% (HSE06 by 0.26 eV and PBEsol by 0.53 eV), and by 0.5 at most. That met our own marks. It had no case like this one, with such a species on this sort of substrate, so these values' errors may be larger. A transition metal's own line in a compound is less sure: r²SCAN missed 6 measured shifts of Ti, Cr, Fe and Co between gases by 0.45 eV on average, or 18% (HSE06 by 0.30 eV). The scale of Hf is set in a metallic crystal, and carries over to other materials less well. On such scales r²SCAN's binding energies of gases were off from measurements by -0.1 to +0.1 eV for Sn, -1.2 to -0.3 eV for Ti, -1.1 to -0.3 eV for Cr, +0.3 to +0.4 eV for Fe and +0.2 to +0.9 eV for Co (at most 0.3%), and no other element was tested. A distance between such a line and another element's has that error too, and shifts between like compounds should be surer. On the molecules by which we chose the PAW files, r²SCAN's shifts differed on average from those of all-electron PySCF, whose whole core relaxes, by 0.18 eV for Si (7%; 6 molecules; 0.11 eV in the final-state part alone), 0.03 eV for O (2%; 8 molecules; 0.05 eV in the final-state part alone), 0.05 eV for C (1%; 10 molecules; 0.03 eV in the final-state part alone) and 0.04 eV for Hf (2%; 3 molecules; 0.25 eV in the final-state part alone). In tests on a few insulators and semiconductors, a line moved by 0.03 eV on average and 0.16 at most with the holes twice as far apart, at the same coverage (21 holes, in PBEsol); by 0.03 eV on average and 0.10 at most with a thicker slab (9 holes, in PBEsol); by 0.01 eV on average and 0.08 at most with a finer k-mesh (15 holes, in PBEsol); by 0.03 eV on average and 0.13 at most with a cutoff of 600 eV and exact projectors (9 holes, in r²SCAN). Between our thin slabs of one compound, the distance of the substrate's own lines from each other varies by up to about 0.4 eV (0.7 in SrTiO₃). No shift of a surface species from a free molecule was checked against measurements, and such a one also has the error of the face's vacuum level. The lines are for this coverage, and include the field of the species in the other cells. In three PBEsol tests outside metals, a quarter of the coverage moved a line by 0.14 to 0.37 eV, or 14 to 27% of the species' change to the vacuum level. A line also depends on its structure: bonds 0.02 Å shorter moved one molecule's Hf 4f by 0.22 eV.", "substrate": {"about": "Its own lines are of a hole on one atom near the clean slab's middle, which is only 6 Å under its outermost atoms, moved by their initial-state shifts to the mean of that element's atoms there.", "binding_energy_eV": {"Hf 4f7/2": {"r²SCAN": 20.53, "HSE06": 20.5, "PBEsol": 20.19}, "O 1s": {"r²SCAN": 534.35, "HSE06": 534.35, "PBEsol": 534.51}}, "standard_deviation_of_those_atoms'_levels_in_r²SCAN_eV": {"Hf": 0.2, "O": 0.3}, "electronic_permittivity_in_the_slab's_middle_in_r²SCAN": 4.4, "change_of_the_vacuum_level_from_the_clean_face's_in_r²SCAN_eV": -0.38}, "lines": [{"line": "Si 2p3/2", "atom": "Si1", "which_is": "Si in SiMe3(OEt), bonded to O and 3 C", "atoms_like_it_with_itself": 1, "bond_lengths_ang": {"O": [1.7], "C": [1.86, 1.86, 1.87]}, "height_over_the_clean_face's_outermost_heavy_atom_ang": 0.0, "binding_energy_eV": {"r²SCAN": 105.81, "HSE06": 105.86, "PBEsol": 105.72}, "shifts": [{"from": "free SiMe3(OEt)'s Si bonded to O and 3 C", "eV": {"r²SCAN": -0.43, "HSE06": -0.41, "PBEsol": -0.51}, "initial-state_part_in_r²SCAN_eV": 0.63, "final-state_part_in_r²SCAN_eV": -1.06}], "in_r²SCAN": {"bader_charge_without_and_with_the_hole_e": [2.9, 2.13], "species'_gain_of_bader_electrons_with_the_hole": 0.1, "correction_for_the_hole's_images_already_included_eV": 2.9}}, {"line": "O 1s", "atom": "O2", "which_is": "O in SiMe3(OEt), bonded to C and Si, and to Hf of the surface", "atoms_like_it_with_itself": 1, "bond_lengths_ang": {"C": [1.45], "Si": [1.7], "surface Hf": [2.42]}, "height_over_the_clean_face's_outermost_heavy_atom_ang": -1.2, "binding_energy_eV": {"r²SCAN": 537.1, "HSE06": 537.09, "PBEsol": 537.11}, "shifts": [{"from": "the substrate's own line", "eV": {"r²SCAN": 2.76, "HSE06": 2.74, "PBEsol": 2.6}, "initial-state_part_in_r²SCAN_eV": 1.75, "final-state_part_in_r²SCAN_eV": 1.01}, {"from": "free SiMe3(OEt)'s O bonded to C and Si", "eV": {"r²SCAN": -0.23, "HSE06": -0.21, "PBEsol": -0.32}, "initial-state_part_in_r²SCAN_eV": 1.15, "final-state_part_in_r²SCAN_eV": -1.38}], "in_r²SCAN": {"bader_charge_without_and_with_the_hole_e": [-1.38, -0.81], "species'_gain_of_bader_electrons_with_the_hole": 0.12, "correction_for_the_hole's_images_already_included_eV": 2.75}}, {"line": "C 1s", "atom": "C3", "which_is": "C in SiMe3(OEt), bonded to 2 H, O and C", "atoms_like_it_with_itself": 1, "bond_lengths_ang": {"H": [1.09, 1.09], "O": [1.45], "C": [1.51]}, "height_over_the_clean_face's_outermost_heavy_atom_ang": -0.9, "binding_energy_eV": {"r²SCAN": 291.12, "HSE06": 291.18, "PBEsol": 291.0}, "shifts": [{"from": "free SiMe3(OEt)'s C bonded to 2 H, O and C", "eV": {"r²SCAN": -0.92, "HSE06": -0.89, "PBEsol": -1.02}, "initial-state_part_in_r²SCAN_eV": 0.35, "final-state_part_in_r²SCAN_eV": -1.27}], "in_r²SCAN": {"bader_charge_without_and_with_the_hole_e": [0.45, -0.61], "species'_gain_of_bader_electrons_with_the_hole": 0.11, "correction_for_the_hole's_images_already_included_eV": 2.75}}, {"line": "C 1s", "atom": "C4", "which_is": "C in SiMe3(OEt), bonded to 3 H and Si", "atoms_like_it_with_itself": 3, "bond_lengths_ang": {"H": [1.09, 1.09, 1.1], "Si": [1.86]}, "height_over_the_clean_face's_outermost_heavy_atom_ang": -0.1, "binding_energy_eV": {"r²SCAN": 288.81, "HSE06": 288.85, "PBEsol": 288.79}, "shifts": [{"from": "free SiMe3(OEt)'s C bonded to 3 H and Si", "eV": {"r²SCAN": -0.96, "HSE06": -0.94, "PBEsol": -1.03}, "initial-state_part_in_r²SCAN_eV": 0.22, "final-state_part_in_r²SCAN_eV": -1.18}], "in_r²SCAN": {"bader_charge_without_and_with_the_hole_e": [-0.73, -1.43], "species'_gain_of_bader_electrons_with_the_hole": 0.09, "range_of_the_like_atoms'_initial-state_shifts_from_this_one_eV": [-0.14, 0.27], "correction_for_the_hole's_images_already_included_eV": 2.86}}, {"line": "C 1s", "atom": "C5", "which_is": "C in SiMe3(OEt), bonded to 3 H and C", "atoms_like_it_with_itself": 1, "bond_lengths_ang": {"H": [1.09, 1.09, 1.09], "C": [1.51]}, "height_over_the_clean_face's_outermost_heavy_atom_ang": -0.7, "binding_energy_eV": {"r²SCAN": 289.75, "HSE06": 289.78, "PBEsol": 289.65}, "shifts": [{"from": "free SiMe3(OEt)'s C bonded to 3 H and C", "eV": {"r²SCAN": -0.76, "HSE06": -0.74, "PBEsol": -0.88}, "initial-state_part_in_r²SCAN_eV": 0.59, "final-state_part_in_r²SCAN_eV": -1.35}], "in_r²SCAN": {"bader_charge_without_and_with_the_hole_e": [-0.04, -1.1], "species'_gain_of_bader_electrons_with_the_hole": 0.1, "correction_for_the_hole's_images_already_included_eV": 2.76}}, {"line": "Hf 4f7/2", "atom": "Hf6", "which_is": "surface Hf bonded to 6 O, and to O of the species", "atoms_like_it_with_itself": 1, "bond_lengths_ang": {"O": [2.01, 2.06, 2.08, 2.12, 2.22, 2.27], "species O": [2.42]}, "height_over_the_clean_face's_outermost_heavy_atom_ang": -3.2, "binding_energy_eV": {"r²SCAN": 20.85, "HSE06": 20.84, "PBEsol": 20.48}, "shifts": [{"from": "the substrate's own line", "eV": {"r²SCAN": 0.33, "HSE06": 0.35, "PBEsol": 0.3}, "initial-state_part_in_r²SCAN_eV": 0.26, "final-state_part_in_r²SCAN_eV": 0.07}], "in_r²SCAN": {"bader_charge_without_and_with_the_hole_e": [2.64, 2.79], "correction_for_the_hole's_images_already_included_eV": 2.46}}], "agreement_of_the_functionals": {"shifts_whose_sign_they_agree_on": 7, "shifts_whose_sign_they_disagree_on": 0, "their_mean_span": "0.11 eV, or 12% of the shifts' mean size"}, "clean_face's_top_atoms'_binding_energies_in_r²SCAN_eV": ["O bonded to H and 2 Hf, 2.6 Å deep: 535.39", "O bonded to H and 2 Hf, 1.3 Å deep: 536.52", "Hf bonded to 6 O, 3.3 Å deep: 20.79", "O bonded to H and Hf, 1.5 Å deep: 535.20", "Hf bonded to 7 O, 3.3 Å deep: 20.74", "O bonded to 3 Hf, 3.4 Å deep: 534.43", "O bonded to 4 Hf, 3.5 Å deep: 533.94", "O bonded to 4 Hf, 3.2 Å deep: 534.44"], "structure": {"about": "In Å, with z along the outward normal. The atoms with lines are numbered, and the rest of the species and the slab's nearest atoms follow.", "cell_ang": [[11.045, 0.0, 0.0], [-0.301, 10.819, 0.0], [0.0, 0.0, 25.0]], "atoms": ["Si1 0.00 0.00 0.00", "O2 -0.88 0.87 -1.17", "C3 -1.29 2.23 -0.87", "C4 1.82 0.38 -0.11", "C5 -0.11 3.16 -0.68", "Hf6 -1.68 -0.19 -3.19", "C -0.70 0.48 1.67", "H -0.19 -0.10 2.44", "H -0.57 1.54 1.92", "H -1.76 0.24 1.73", "H 2.12 1.36 0.27", "H 2.14 0.30 -1.15", "H 2.35 -0.38 0.47", "C -0.23 -1.83 -0.25", "H -1.17 -2.13 -0.72", "H 0.60 -2.24 -0.81", "H -0.22 -2.30 0.74", "H 0.45 2.97 0.24", "H 0.59 3.04 -1.52", "H -0.45 4.20 -0.67", "H -1.92 2.21 0.03", "H -1.90 2.56 -1.70", "O -2.63 -0.70 -4.89", "O -0.76 1.37 -4.19", "O 0.34 -0.67 -3.09", "O -3.25 -0.57 -1.82", "H 4.47 -11.23 -1.03", "O -3.06 1.53 -3.33", "O -1.37 -2.41 -3.58", "O -2.76 -3.55 -1.52", "O 3.28 -9.94 -3.38", "H -3.39 -1.52 -1.62", "O 2.49 -6.11 -2.65", "H 6.77 -8.44 0.13", "O -1.03 -6.48 -3.65", "H 3.39 -6.97 -0.87", "O 2.71 -2.56 -2.58", "O 1.65 -8.01 -4.23", "O 5.11 -11.32 -1.75", "O 6.70 -8.40 -0.83", "O 4.06 -7.58 -1.21", "Hf 0.83 -2.59 -3.71", "H -3.34 -4.08 -0.94", "Hf 0.91 -6.02 -3.88", "O 0.13 -4.35 -2.82", "O -3.41 -5.92 -2.58"]}, "run_times": ["the ground state of a slab in VASP, in PBEsol and then r²SCAN and then HSE06, with its answer to a field (126 atoms): 2,513 s on 16 vCPUs (AMD EPYC).", "a core hole of a slab in VASP, in PBEsol and then r²SCAN and then HSE06, 6 runs (126 atoms): 1,421 to 2,040 s each on 16 vCPUs (AMD EPYC, Intel Xeon)."]}